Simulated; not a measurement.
{"formula": "TlMnIO6", "space_group": "P312", "property": "magnetocrystalline anisotropy and orbital moments", "method": {"name": "r²SCAN with spin–orbit coupling, in the projected form, by second variation", "program": "dft", "known_error": "On insulators with first-row d³ or high-spin d⁵ ions in our tests, it missed the measured anisotropy by up to 0.35 meV per magnetic atom. On eight of those in the DFT code, second variation missed by up to 0.13 meV, which was half of that crystal's measured value, and gave the wrong sign for one with a tiny anisotropy. r²SCAN has no unique form for spins that can tilt. On 60 random magnets with small cells, in the DFT code but with older PAW data and coarser k-meshes, the spin–orbit part in its multicollinear form, which we trust less, differed from the projected form's by a median of 21%, and had the other sign for 6. In the projected form, second variation came within 10% of self-consistent runs for 56 of the 58 of those that had both."}, "notes": ["These values belong to the calculated collinear order, which may well not be the real one, and another order would have others.", "With so heavy an element, second variation can be a third off a self-consistent result.", "The anisotropy is for 0 K, and includes the dipolar energy. We haven't tested the orbital moments against measurements.", "The remaining notes are on the crystal's structure and ground state.", "r²SCAN can choose the wrong magnetic order, or give one to a crystal that really has none."], "caution": "The crystal's structure or ground state is in some doubt; see the notes after the results.", "values": {"anisotropy_constant_MJ_per_m3": 0.076, "anisotropy_energy_meV_per_magnetic_atom": 0.066, "easy_axis": "[0.05 0 1]", "hard_axis": "[120]", "direction_is_clear_of_the_known_error": false, "orbital_moments_μB": {"spins along [0.05 0 1]": {"Mn": -0.015}, "spins along [1 0 −0.03]": {"Mn": -0.015}}}, "structure": {"cell": {"a": 5.035, "c": 6.309}, "sites": [["Tl", "1a", 0, 0, 0], ["Mn", "1d", "1/3", "2/3", 0.5], ["I", "1f", "2/3", "1/3", 0.5], ["O", "6l", 0.3805, 0.0014, 0.6681]], "relaxed_in": "r²SCAN", "starting_structure": "a calculated one, made by putting other elements into a structure from the Materials Project or the Crystallography Open Database and relaxing it with the learned potential PET-OMat"}, "ground_state": {"method": "r²SCAN", "program": "dft", "energy_above_hull_meV_per_atom": 25, "magnetic_order": "antiferromagnetic"}, "notes_on_the_results": {"notes": ["In the calculated order, spins are opposed in 2/3 of the Mn–Mn pairs at 5.04 Å and in all at 6.31 Å. The real crystal's pattern can be another.", "Spin–orbit coupling is added to the collinear state by second variation. In r²SCAN the spin moments within atomic spheres are Mn ±2.48 μB. Without spin–orbit coupling, and on a rough k-mesh, the gap is about 2.0 eV.", "The easiest direction comes out as [0.05 0 1]. Spins along [1 0 −0.03] cost 0.066 meV per magnetic atom more, and along [120], the hardest, 0.086. The barrier between the first two is K = 0.076 MJ/m³. In our tests on insulators semilocal functionals have missed by as much as this K, so which direction is easiest is in some doubt. The order has less symmetry than the crystal, and this is for the domain whose spins are reversed by the shortest step along [110] and kept by that along a.", "In meV per magnetic atom, the energy along [1 0 −0.03] less that along [0.05 0 1] is made of +0.072 from spin–orbit coupling in second variation and −0.006 from the dipolar fields between the atoms (without a sample's shape). Half the change in each element's spin–orbit energy is Tl −0.008, Mn +0.048, I +0.024, O +0.009. That splits what two elements cause together equally between them, and would add up to the first part if second order were exact.", "Orbital moments are means over a site's atoms, projected on orthogonalised (Löwdin) atomic orbitals, in second variation, and positive where parallel to the atom's spin.", "The dipolar part is summed over the spin density of the run without spin–orbit coupling. It leaves out each atom's field on itself, taking an atom to be all the points that lie nearest to it. With touching spheres as the atoms, it would be −0.004 meV per magnetic atom, in place of −0.006.", "In its projected form, r²SCAN sees the spin density only along the direction that is being tested, so a tilt of the spins away from that direction has no exchange field.", "The finest k-mesh has 288 points, with a smearing of 0.05 eV. The directions are compared by their free energies at that smearing. The PAW data and the cutoff, of 594 eV, are the defaults of the DFT code.", "The remaining notes are on the crystal's structure and ground state.", "Without a U, the gap in r²SCAN of a compound with moments on an open d shell can be several times too narrow."]}, "run_times": {"this_property": ["r²SCAN single point (18 atoms, 36 k-points, spin-polarised): 30 s on 4 vCPUs (Intel Xeon).", "NumPy and SciPy, dipolar sum over the spin density: 14 s on 4 vCPUs (Intel Xeon).", "r²SCAN single point with force-theorem magnetic anisotropy, continued from the converged state (18 atoms, 36 k-points, 288-point k-mesh for the non-self-consistent bands, spin-polarised): 5.8 min on 4 vCPUs (Intel Xeon).", "Together these used 26 vCPU-minutes."]}}